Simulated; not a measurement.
{"formula": "Pm2O3", "space_group": "P-3m1", "property": "Seebeck coefficient against doping and temperature", "of": {"carriers": "holes"}, "method": {"name": "Boltzmann equation at a constant relaxation time, on r²SCAN's bands with spin–orbit coupling", "program": "VASP 6.6.1 and BoltzTraP2 26.3.1", "known_error": "In our only tests with gaps over 1 eV in r²SCAN, on three oxides and TiCoSb, whose gaps reach 2.2 eV, it fell short of all 14 measured coefficients, typically by a third."}, "notes": ["The bands are VASP's, with its own PAW files, since our DFT code can't give spin–orbit coupling with the PAW files that we made to hold 4f in the core. So their gap without the coupling can differ from the ground state's.", "BoltzTraP2 interpolated the bands from 128 k-points that symmetry leaves distinct, and misses further points near the edges by about 2 meV.", "Each mass is that of one parabolic band with as many holes and the same conductivity or Seebeck coefficient.", "The values without an axis are for grains of all orientations side by side.", "While one sign of carrier conducts, the coefficient depends on how the relaxation time changes with energy, and not on its length. The second set of values has scattering in proportion to the density of states, which in doped crystals missed measurements by more, nearly always falling short, and sometimes had the wrong sign.", "Doping only moves the Fermi level in the static crystal's bands, which is crude at 10²¹ per cm³. Phonon drag and polarons are left out, and whether the crystal can be so doped or so heated isn't calculated.", "The remaining notes are on the crystal's structure and ground state.", "A real form can lie above another if it is made at high pressure or temperature. DFT can also misrank two forms, as r²SCAN puts rutile above anatase, and hcp Co above bcc.", "Pm is calculated as trivalent, with its 4f electrons held in the core, so their moment and levels are left out. Its PAW file is pslibrary's, regenerated with an added f projector that was set by agreement with VASP.", "The gap in r²SCAN is usually too narrow, but the 4f levels that are left out, above all Pr's and Tb's, can really lie inside a wide gap, and make the real one narrower still."], "caution": "Some of these results are doubtful; see the notes after them.", "values": {"net_doping_per_cm3": [1e+18, 1e+19, 1e+20, 1e+21], "seebeck_coefficient_microvolt_per_K": {"300 K": [608, 414, 245, 138], "600 K": [801, 603, 409, 235], "900 K": [877, 678, 481, 290]}, "seebeck_coefficient_with_scattering_by_density_of_states_microvolt_per_K": {"300 K": [478, 282, 106, 13], "600 K": [638, 440, 246, 88], "900 K": [735, 537, 341, 162]}, "seebeck_coefficient_by_axis_microvolt_per_K": {"a": {"300 K": [635, 440, 272, 149], "600 K": [810, 612, 417, 236], "900 K": [877, 679, 481, 288]}, "c": {"300 K": [586, 391, 219, 121], "600 K": [790, 592, 399, 235], "900 K": [876, 678, 481, 292]}}, "conductivity_over_relaxation_time_1e18_per_ohm_m_s": {"300 K": [0.017, 0.17, 1.5, 11], "600 K": [0.01, 0.1, 0.99, 8.9], "900 K": [0.0077, 0.077, 0.77, 7.3]}, "conductivity_over_relaxation_time_by_axis_1e18_per_ohm_m_s": {"a": {"300 K": [0.012, 0.12, 1.1, 10], "600 K": [0.0083, 0.083, 0.83, 7.6], "900 K": [0.0065, 0.065, 0.65, 6.2]}, "c": {"300 K": [0.027, 0.27, 2.4, 14], "600 K": [0.014, 0.14, 1.3, 11], "900 K": [0.01, 0.1, 1.0, 9.6]}}, "fermi_level_below_the_valence_band_top_eV": {"300 K": [-0.11, -0.05, 0.02, 0.11], "600 K": [-0.32, -0.2, -0.08, 0.05], "900 K": [-0.56, -0.38, -0.2, -0.02]}, "conductivity_mass_in_electron_masses": {"300 K": [1.7, 1.7, 1.8, 2.5], "600 K": [2.8, 2.8, 2.8, 3.2], "900 K": [3.6, 3.6, 3.7, 3.8]}, "seebeck_mass_in_electron_masses": {"300 K": [2.4, 2.5, 3.0, 5.4], "600 K": [5.4, 5.4, 5.6, 6.5], "900 K": [6.5, 6.5, 6.5, 6.7]}, "highest_power_factor_over_relaxation_time_1e10_W_per_m_K2_s": {"300 K": 22, "600 K": 49, "900 K": 62}, "doping_at_that_power_factor_per_cm3": {"300 K": 1e+21, "600 K": 1e+21, "900 K": 1e+21}, "seebeck_coefficient_at_that_power_factor_microvolt_per_K": {"300 K": 138, "600 K": 235, "900 K": 290}, "gap_of_these_bands_eV": 4.32}, "structure": {"cell": {"a": 3.812, "c": 5.983}, "sites": [["Pm", "2d", "1/3", "2/3", 0.2481], ["O", "1a", 0, 0, 0], ["O", "2d", "1/3", "2/3", 0.6455]], "relaxed_in": "r²SCAN", "starting_structure": "a calculated one from the Materials Project"}, "ground_state": {"method": "r²SCAN", "program": "our DFT code", "energy_above_hull_meV_per_atom": 11, "magnetic_order_without_4f_moments": "none"}, "notes_on_the_results": {"notes": ["The bands have a gap of 4.32 eV, against a gap of 4.33 eV without spin–orbit coupling. The 4f electrons of Pm are held in the core. That leaves out their moments, which would scatter the carriers, and their levels, which may lie in the gap and trap them.", "Within 0.3 eV of their top, the valence bands have maxima at Γ (one valley) and at a point near k = (0.17, 0.17, 0.5) (6 valleys, 0.24 eV lower). Here k is in the reciprocal axes of the conventional cell. Valleys with a barrier of under 15 meV between them count as one.", "The highest power factor is sought among the dopings of 10¹⁷ to 10²¹ per cm³ that give the coefficient the carriers' own sign, and leave the Fermi level within 0.5 eV of the gap. At 300, 600 and 900 K it is still rising at one of those limits.", "The remaining notes are on the crystal's structure and ground state.", "The crystal lies 11 meV per atom above another structure of this formula, one from the Materials Project in space group Ia-3."]}, "run_times": {"this_property": ["VASP, r²SCAN single point, 2 runs (5 atoms): 19 s (75 k-points, light settings) and 43 s (288 k-points) on 4 vCPUs.", "VASP, r²SCAN single point with band energies (5 atoms, 144 k-points, bands at 164 k-points): 93 s on 4 vCPUs (Intel Xeon).", "VASP, r²SCAN+SOC single point with band energies, 2 runs (5 atoms, 144 k-points): 9.8 min (bands at 80 k-points) and 10 min (bands at 88 k-points) on 4 vCPUs (AMD EPYC).", "BoltzTraP2, band interpolation and Boltzmann transport (5 atoms, 7 bands, 128 irreducible k-points): 6 s on 4 vCPUs (AMD EPYC).", "BoltzTraP2, band interpolation and search for valleys (5 atoms, 7 bands, 128 irreducible k-points): 3 s on 4 vCPUs (AMD EPYC).", "Together these used 91 vCPU-minutes."]}}